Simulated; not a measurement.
{"formula": "ScAu", "space_group": "Pm-3m", "property": "relaxed structure and ground state", "method": {"name": "r²SCANh", "program": "dft", "in_general": "The crystal is relaxed with density functional theory in a plane-wave PAW code, using r²SCANh, a hybrid of r²SCAN with a tenth of exact exchange, with spin. DFT starts from a learned potential's guess (PET-MAD or PET-OMat) where that lies near the starting structure, and from the starting structure too where the guess goes far. A few collinear magnetic orders are tried wherever a moment survives, and the relaxation keeps the starting symmetry unless such an order lowers it. All this is at 0 K, for perfectly ordered crystals, without zero-point energy, spin–orbit coupling, a Hubbard U or long-range dispersion forces. Here r²SCAN relaxes each crystal first and searches its magnetic orders. r²SCANh then relaxes it again on a coarser k-mesh, and its energy is corrected to the usual mesh by the change that r²SCAN shows between the two. That leaves an error of about 2 meV per atom in an insulator, and up to 20 in a metal. Where both functionals give a crystal no moments and a gap of over 0.15 eV, and r²SCAN shows that the coarser mesh displaces its structure, that is corrected in the same way."}, "notes": ["r²SCANh began from r²SCAN's result, and ran on a coarser k-mesh. Its energy is corrected to the usual mesh by the change that r²SCAN shows between the two, which in a metal leaves it uncertain by 5 to 20 meV per atom."], "values": {"volume_Å3_per_atom": 19.34, "density_g_per_cm3": 10.38, "formation_energy_eV_per_atom": -0.857, "band_gap_eV": 0.0, "magnetic_order": "none"}, "structure": {"cell": {"a": 3.382}, "sites": [["Sc", "1a", 0, 0, 0], ["Au", "1b", 0.5, 0.5, 0.5]], "relaxed_in": "r²SCANh", "starting_structure": "a measured one from the Crystallography Open Database", "before_relaxation": {"space_group": "Pm-3m", "cell": {"a": 3.37}, "sites": [["Sc", "1a", 0, 0, 0], ["Au", "1b", 0.5, 0.5, 0.5]]}}, "measured": ["Measured at an unlisted temperature: a = 3.370 Å (Transactions of the Metallurgical Society of AIME 224, 1082, 1962; COD 1510291). The relaxed volume is 1.1% larger."], "notes_on_the_results": {"notes": ["Relaxed ScAu: space group Pm-3m, 2 atoms in the primitive cell, 19.34 Å³ per atom, 10.38 g/cm³", "Neighbours: Sc has 8 Au at 2.93 Å and 6 Sc at 3.38 Å. Au has 8 Sc at 2.93 Å and 6 Au at 3.38 Å.", "Formation energy: −0.857 eV per atom, from hcp Sc (space group P6_3/mmc, ferromagnetic in the lowest state that our search found in r²SCANh, unlike the real metal; the moments lower it by about 75 meV per atom) and fcc Au (space group Fm-3m).", "Magnetism: no moments. No lower state with moments came from a search in r²SCAN.", "r²SCAN had relaxed the crystal to 19.38 Å³ per atom.", "Band gap (r²SCANh): none, so it is a metal."]}, "run_times": {"this_calculation": ["r²SCAN single point, 12 runs: from 1 s (2 atoms, 1,372 k-points, light settings) to 22 s (4 atoms, 1,024 k-points, spin-polarised, light settings) on 4 vCPUs, summing to 59 s.", "r²SCAN relaxation, 2 runs (2 atoms, 4 steps): 6 s (2,916 k-points) and 9 s (5,488 k-points) on 4 vCPUs (AMD EPYC).", "r²SCANh relaxation (2 atoms, 1,024 k-points, 4 steps): 95 s on 16 vCPUs (Intel Xeon).", "Together these used 30 vCPU-minutes."]}}